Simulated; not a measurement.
{"material": "amorphous Hf₅₅Ta₂₇Si₁₈ oxide", "nominal_atomic_percent": {"Hf": 17.54, "O": 68.1, "Si": 5.74, "Ta": 8.61}, "how_its_cells_were_made": "The learned potential PET-MAD-S 1.6 cooled 6 melts of about 100 atoms (starting temperature 4200 to 4500 K) at 92 to 99 K/ps, with its pressure corrected to DFT's, to 45% of their starting temperature, and then to 300 K in a few ps. VASP, in r²SCAN+rVV10 without spin, then relaxed each glass's atoms and volume at 0 K. Springs kept the hot anions from pairing. So fast a quench leaves more disorder than a real glass has, and the composition may really crystallise or unmix.", "cells": 6, "density": {"method": "The volume that VASP's r²SCAN+rVV10 gave after the learned potential's quench.", "known_error": "It was 4% from the measured density (root mean square) in 45 oxide glasses and dense films.", "g_per_cm3": 7.53}, "thermal_conductivity": {"method": "Calculated by the harmonic theory of Allen and Feldman, in r²SCAN+rVV10 without spin, by our plane-wave PAW DFT code. That relaxed each cell's atoms again at its volume, to 0.003 eV/Å, and found its force constants by perturbation theory, at 500 eV and Γ. They were interpolated to 4×4×4 wavevectors, with the long-ranged forces of the Born charges. A mode's diffusivity sums its couplings to the others by the heat flux, and we gave that sum's delta function a Gaussian's standard deviation of 1.1 to 1.3 meV, which is four spacings of the lower half of the modes. The modes have Bose–Einstein statistics, and the structure is frozen at every temperature. Anharmonicity, the long free paths of sound waves, any electrons' heat and a film's interfaces are left out.", "known_error": "It usually reads low, and it failed its check on films. For about 55 bulk oxide glasses at room temperature, it gave a median 0.8 of the measured value, and 0.65 to 1.1 for eight in ten. About a quarter of those were measured as diffusivities, which we multiplied by our own heat capacities. For 19 oxide and nitride films the median was 0.8 too, but that range was 0.5 to 1.6, and it predicted the changes between one laboratory's films no better than assuming none. In–Zn and In–Ga–Zn oxides read 0.45 to 0.75, and no oxide of Hf or Zr could be checked. Other temperatures are nearly unchecked, and the cold values can be much lower still, as Si₃N₄'s was at 100 K.", "numerical_tests": "In tests on three to fourteen oxide cells each, other k-points, a higher cutoff or HSE06 moved the value at 300 K by under 2%. Twice the atoms moved Al₂O₃'s by 2%, and SiO₂'s by −1 ± 8%. VASP's force constants, with our own sum, agreed within 3% in two cells.", "cautions": ["Some of these results are doubtful; see the notes after them."], "at_300_k_w_per_m_k": 0.673, "its_standard_error_over_the_cells": 0.01, "by_cell_at_300_k_w_per_m_k": {"1": 0.648, "2": 0.654, "3": 0.688, "4": 0.667, "5": 0.716, "6": 0.665}, "thermal_diffusivity_at_300_k_mm2_per_s": 0.295, "by_temperature_w_per_m_k": {"100 K": 0.344, "150 K": 0.464, "200 K": 0.554, "250 K": 0.622, "300 K": 0.673, "400 K": 0.74, "500 K": 0.78, "600 K": 0.804}, "notes_on_the_results": {"cautions": ["In cell 6, some interpolated modes away from Γ are imaginary, and are left out."]}}, "minimum_thermal_conductivity": {"method": "Cahill and Pohl's formula, for comparison, with the speeds of sound from Voigt's averages of VASP's r²SCAN+rVV10 elastic constants. For those a learned potential proposed how the ions follow a strain.", "known_error": "For about 75 oxides and nitrides, the value at 300 K was a median 1.0 times the measured one, and 0.7 to 1.6 for eight in ten. Such cells' Young's moduli average about a fifth under the measured ones, so the speeds are probably a tenth low.", "longitudinal_and_transverse_speeds_km_per_s": [4.33, 2.35], "at_300_k_w_per_m_k": 0.83, "at_high_temperature_w_per_m_k": 0.91}, "thermodynamics": {"method": "Our harmonic sums over the same r²SCAN+rVV10 modes of our DFT code, at constant volume.", "known_error": "They weren't checked against measurements. They leave out anharmonicity, expansion, the glass transition and the configurational entropy.", "heat_capacity_j_per_g_k": {"100 K": 0.128, "150 K": 0.189, "200 K": 0.237, "250 K": 0.274, "300 K": 0.303, "400 K": 0.341, "500 K": 0.364, "600 K": 0.379}, "vibrational_entropy_at_300_k_j_per_k_and_mole_of_atoms": 19.4, "zero_point_energy_mev_per_atom": 75.2}, "vibrations": {"method": "Our sums over the same harmonic r²SCAN+rVV10 modes and Allen–Feldman diffusivities of our DFT code, with the cells pooled. A participation ratio is 1 where all atoms share a mode's energy equally.", "known_error": "They weren't checked against measurements. In four cells of various glasses, VASP's wavenumbers agreed within about 5 cm⁻¹ (root mean square). So small a cell describes the lowest band poorly, and overstates a localised mode's participation ratio.", "columns": ["per cent of the modes", "their mean diffusivity in mm²/s", "per cent of the conductivity at 300 K", "their mean participation ratio at Γ", "per cent of the infrared intensity at Γ, by the Born charges of every cell"], "by_wavenumber_per_cm": {"0 to 100": [10.1, 0.503, 23.5, 0.23, 0.6], "100 to 200": [17.7, 0.324, 25.8, 0.31, 3.9], "200 to 300": [14.7, 0.248, 15.1, 0.35, 11.3], "300 to 400": [12.9, 0.246, 11.9, 0.33, 14.8], "400 to 500": [12.3, 0.224, 9.0, 0.28, 15.7], "500 to 600": [9.8, 0.221, 5.9, 0.24, 15.1], "600 to 700": [7.1, 0.272, 4.3, 0.21, 12.0], "700 to 800": [5.1, 0.284, 2.5, 0.2, 8.5], "800 to 900": [4.4, 0.217, 1.3, 0.15, 7.2], "900 to 1000": [3.8, 0.122, 0.5, 0.09, 5.3], "1000 to 1100": [2.0, 0.135, 0.2, 0.06, 5.0], "1100 to 1200": [0.3, 0.078, 0.0, 0.02, 0.7]}}, "dielectric_response": {"method": "Perturbation theory in r²SCAN+rVV10 by our DFT code, on a shifted 2×2×2 mesh, with the ions' part from the harmonic modes at Γ. One soft mode can dominate that part in a cell, so these are medians over every cell.", "known_error": "These weren't themselves checked against measurements. In 356 oxide cells both constants were a median 2% above those of a method in VASP, whose static constant erred by about 25% against measured oxides. That one was 1.6 to 1.8 times too high for five of nine films with much La or Zr, and only 0.4 to 0.6 of the four highest measured constants, those of Nb₂O₅, SrTa₂O₆, LaLuO₃ and a bismuth borate.", "electronic_dielectric_constant": 3.84, "static_dielectric_constant": 14.5, "mean_born_charges_e": {"Hf": 4.99, "O": -2.3, "Si": 3.6, "Ta": 5.63}}, "run_times": ["r²SCAN+rVV10 relaxation, perturbation theory with a field and Allen–Feldman sums in our DFT code, 6 runs (97 to 104 atoms): 637 to 933 s each on 16 vCPUs (AMD EPYC)."]}